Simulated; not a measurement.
{"formula": "CsRuAgH6", "space_group": "Cm", "property": "spin–orbit splittings at the band edges", "method": {"name": "r²SCAN with spin–orbit coupling", "program": "dft", "known_error": "In our tests on 11 semiconductors with no atom heavier than tellurium, r²SCAN's split-off energies were typically 5% under the measured ones (in Carrier and Wei, arXiv:cond-mat/0403409), while its gaps are usually too narrow, and its spin splittings have had only one test against measurement (Sakano et al., arXiv:1205.3005)."}, "notes": ["The bands, and so the gap, were made self-consistent with spin–orbit coupling, with no atom moved.", "Coordinates of k are in the reciprocal axes of the conventional cell."], "structure": {"cell": {"a": 10.129, "b": 3.566, "c": 6.665, "beta": 101.37}, "sites": [["Cs", "2a", 0, 0, 0], ["Ru", "2a", 0.364, 0, 0.4632], ["Ag", "2a", 0.6603, 0, 0.539], ["H", "2a", 0.2001, 0, 0.3855], ["H", "2a", 0.3038, 0, 0.6849], ["H", "2a", 0.3157, 0, 0.2153], ["H", "2a", 0.4893, 0, 0.3397], ["H", "2a", 0.5044, 0, 0.6567], ["H", "2a", 0.888, 0, 0.4418]], "relaxed_in": "r²SCAN", "starting_structure": "a calculated one from the Alexandria database"}, "values": {"r²SCAN_gap_without_the_coupling_eV": 0.88, "r²SCAN_gap_with_the_coupling_eV": 0.87, "valence_top_at": "near k = (0.98, 0, −0.27)", "conduction_bottom_at": "near k = (0, 0.52, 0.46)", "valence_spin_splitting_meV": 4, "conduction_spin_splitting_meV": 8}, "ground_state": {"method": "r²SCAN", "program": "dft", "energy_above_hull_meV_per_atom": 91, "magnetic_order": "none"}, "notes_on_the_results": {"notes": ["Without the coupling, neither edge is a threefold level that lies clear of the other bands, so no split-off energy is given.", "Spins at the valence edge: the band's two branches lie 3.9 meV apart. The edge is a valley away from the k-points at which time reversal makes them meet, so it has no linear coefficient. Of such points the band comes nearest to the edge at the zone-boundary point k = (1, 0, 0), 1.2 meV lower, near which its branches part by 2αk, with α of 0.09 eV Å roughly along [1 0 0], 0.06 along [0 1 0], and next to nothing at right angles to both.", "Spins at the conduction edge: the band's two branches lie 8.3 meV apart. The edge is a valley away from the k-points at which time reversal makes them meet, so it has no linear coefficient. Of such points the band comes nearest to the edge at the zone-boundary point k = (0.5, 0.5, −0.5), 29 meV higher, near which its branches part by 2αk, with α of 0.18 eV Å roughly along [0 3 −1] and next to nothing across it.", "The remaining notes are on the crystal's structure and ground state.", "At its size, the gap in r²SCAN is typically 20 to 40% too narrow, by our tests, and can be under half the real one."]}, "run_times": {"this_property": ["r²SCAN+SOC single point with band energies (9 atoms, 120 k-points, with a search for the band edges over many further k-points): 25 s on 16 vCPUs (Intel Xeon)."]}}